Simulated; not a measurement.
{"formula": "BaCuZn4", "space_group": "C2/m", "property": "orbital make-up of the electronic states", "method": {"name": "r²SCAN, with Löwdin's projections of the states", "program": "our DFT code", "known_error": "In our tests on 61 crystals, our DFT code and VASP agreed within 0.05 eV on a centre and 1 point on a share nine times in ten, but another choice of orbitals often changes a share by 10 to 60% of itself, and typically moves a centre by 0.1 eV, or by 0.3 for an early metal's d and 0.7 for a metal's p."}, "notes": ["Our DFT code projects the states on free atoms' orbitals, made orthogonal by Löwdin's method, and our own script averages over energy, so counts and shares are approximate.", "A shell's centre is the mean energy of the middle 80% of its filled states, over all its element's atoms, and its marks are the means around their 10% and 90% points. Its count includes its share of the bonds, so a formally empty shell has one too.", "In our tests against measurement (in arXiv:1505.05245 and arXiv:2007.11150), r²SCAN put the d states of Zn and Cd 1.6 to 3.2 eV too high.", "Energies are from the Fermi level, and states are counted down to −12 eV, or −17 for Ba 5p and Zn 3d. A shell may have gaps between its marks, so its centre is a mean and needn't be a level. Weight in a distant band can pull a mark far out, and the centre too.", "Densities of states are of both spins, and are converged to about 5%, except beside narrow peaks and in dips. Those at the Fermi level are averaged over about 0.1 eV, so beside a steep edge they take in its tail.", "The empty d shell of Ba is projected on for the shares, and not for the counts.", "The d shell of Ba is wide enough to take in part of the neighbours' states, so its weight at the Fermi level can be too high.", "These states are calculated without spin–orbit coupling, which would split Ba 5p."], "caution": "Some of these results are doubtful; see the notes after them.", "structure": {"cell": {"a": 10.609, "b": 7.247, "c": 6.68, "beta": 107.96}, "sites": [["Ba", "4i", 0.16, 0, 0.8157], ["Cu", "4i", 0.4223, 0, 0.281], ["Zn", "4g", 0, 0.329, 0], ["Zn", "4i", 0.2002, 0, 0.3233], ["Zn", "8j", 0.1147, 0.3012, 0.4149]], "relaxed_in": "r²SCAN", "starting_structure": "a calculated one from the Alexandria database"}, "values": {"filled_shells": {"Ba 5p": {"electrons_per_atom": 6.0, "centre_eV": -13.69, "lower_mark_eV": -13.8, "upper_mark_eV": -13.5}, "Cu 3d": {"electrons_per_atom": 9.8, "centre_eV": -3.15, "lower_mark_eV": -3.9, "upper_mark_eV": -2.5}, "Zn 3d": {"electrons_per_atom": 10.0, "centre_eV": -7.46, "lower_mark_eV": -7.9, "upper_mark_eV": -7.0}}, "states_at_the_fermi_level_per_eV_per_atom": 0.44, "mean_states_per_eV_per_atom_in_ranges_from_the_fermi_level": {"−1.5 to 0 eV": 0.41, "−0.3 to 0 eV": 0.47, "0 to 0.3 eV": 0.4, "0 to 1.5 eV": 0.39}, "shares_at_the_fermi_level_percent": {"Ba 5d": 34, "Cu 3d": 3, "Zn 3d": 1, "the rest": 61}, "states_at_the_fermi_level_per_eV_per_atom_of_its_element": {"Ba 5d": 0.92, "Cu 3d": 0.081, "Zn 3d": 0.007}}, "ground_state": {"method": "r²SCAN", "program": "our DFT code", "energy_above_hull_meV_per_atom": 78, "magnetic_order": "none"}, "notes_on_the_results": {"notes": ["Within 1.5 eV of the Fermi level the density of states, per eV and atom and averaged over about 0.1 eV, is highest (0.48) at −0.20 eV. Within 1.5 eV of the Fermi level it is lowest (0.30) at +0.35 eV.", "The rest of the states lies in shells that aren't named, such as most elements' outer s, or in no orbital, as between the atoms. At the Fermi level it is so large that the named shells are a poor description. Most metals' empty p shells aren't projected on, so their neighbours' counts and shares take in part of that weight."]}, "run_times": {"this_property": ["Our DFT code, r²SCAN single point with density of states, 2 runs (12 atoms, 6×6×6 k-mesh, 11×11×11 k-mesh for the density of states): 71 to 73 s each on 16 vCPUs (Intel Xeon).", "Of these, the runs added for the analysis of the shells (methods run: r²SCAN) used 19 vCPU-minutes.", "Of these, the runs added for the analysis of the Fermi level (methods run: r²SCAN) used 19 vCPU-minutes.", "A calculation may also rest on runs that weren't added for it."]}}